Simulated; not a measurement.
{"formula": "RbCrP2Se5S2", "space_group": "C2", "property": "orbital make-up of the electronic states", "method": {"name": "r²SCAN+rVV10, with Löwdin's projections of the states", "program": "our DFT code", "known_error": "In our tests on 61 crystals, our DFT code and VASP agreed within 0.05 eV on a centre and 1 point on a share nine times in ten, but another choice of orbitals often changes a share by 10 to 60% of itself, and typically moves a centre by 0.1 eV, or by 0.3 for an early metal's d and 0.7 for a metal's p."}, "notes": ["Our DFT code projects the states on free atoms' orbitals, made orthogonal by Löwdin's method, and our own script averages over energy, so counts and shares are approximate.", "A shell's centre is the mean energy of the middle 80% of its filled states, over all its element's atoms, and its marks are the means around their 10% and 90% points. Its count includes its share of the bonds, so a formally empty shell has one too.", "Energies are from the valence-band top, and states are counted down to −17 eV. A shell may have gaps between its marks, so its centre is a mean and needn't be a level. Weight in a distant band can pull a mark far out, and the centre too.", "The shares of the highest filled and the lowest empty state are means over any states that are degenerate with them. Those within 0.3 eV can differ, since a flatter band nearby can outweigh that state.", "The rest of the states lies in shells that aren't named, such as most elements' outer s, or in no orbital, as between the atoms. Most metals' empty p shells aren't projected on, so their neighbours' counts and shares take in part of that weight.", "These states are calculated without spin–orbit coupling, which would split Rb 4p and Se 4p.", "The remaining notes are on the crystal's structure and ground state.", "Without a U, the gap in r²SCAN+rVV10 of a compound with moments on an open d shell can be several times too narrow.", "r²SCAN+rVV10 can choose the wrong magnetic order, or give one to a crystal that really has none."], "values": {"filled_shells": {"Rb 4p": {"electrons_per_atom": 6.0, "centre_eV": -10.6, "lower_mark_eV": -10.7, "upper_mark_eV": -10.5}, "Cr 3d": {"electrons_per_atom": 4.7, "centre_eV": -1.85, "lower_mark_eV": -4.4, "upper_mark_eV": -0.5}, "P 3p": {"electrons_per_atom": 2.9, "centre_eV": null, "lower_mark_eV": null, "upper_mark_eV": -3.6}, "Se 4p": {"electrons_per_atom": 4.4, "centre_eV": -2.39, "lower_mark_eV": -6.0, "upper_mark_eV": -0.4}, "S 3p": {"electrons_per_atom": 4.6, "centre_eV": -2.79, "lower_mark_eV": -6.3, "upper_mark_eV": -0.8}}, "shares_within_0.3_eV_of_the_valence_band_top_percent": {"Se 4p": 70, "Cr 3d": 16, "S 3p": 11, "P 3p": 1, "the rest": 3}, "shares_within_0.3_eV_of_the_conduction_band_bottom_percent": {"Cr 3d": 41, "Se 4p": 32, "S 3p": 8, "P 3p": 5, "the rest": 15}, "shares_of_the_highest_filled_state_percent": {"Se 4p": 74, "Cr 3d": 15, "S 3p": 8, "P 3p": 1, "the rest": 3}, "shares_of_the_lowest_empty_state_percent": {"Cr 3d": 41, "Se 4p": 34, "S 3p": 4, "P 3p": 3, "the rest": 19}}, "structure": {"cell": {"a": 9.025, "b": 9.764, "c": 6.689, "beta": 99.22}, "sites": [["Rb", "2a", 0, 0, 0], ["Cr", "2b", 0, 0.5901, 0.5], ["P", "4c", 0.2024, 0.2504, 0.5785], ["Se", "2b", 0, 0.1069, 0.5], ["Se", "4c", 0.1491, 0.6204, 0.2112], ["Se", "4c", 0.1818, 0.7667, 0.6836], ["S", "4c", 0.1488, 0.4227, 0.7172]], "relaxed_in": "r²SCAN+rVV10", "starting_structure": "a calculated one from the Open Quantum Materials Database"}, "ground_state": {"method": "r²SCAN+rVV10", "program": "our DFT code", "energy_above_hull_meV_per_atom": 1, "magnetic_order": "antiferromagnetic"}, "notes_on_the_results": {"notes": ["Part of P 3p lies far down, among the s bands, which pull its lower mark down to −13.3 eV, and can pull its centre too, which comes out at −6.99 eV, so neither is given as a value.", "The highest energy at which Rb 4p holds most of the states is −10.52 eV, and the next band begins 1.00 eV above that."]}, "run_times": {"this_property": ["Our DFT code, r²SCAN+rVV10 single point with density of states (22 atoms, 36 k-points, 378-point k-mesh for the density of states, spin-polarised): 8.6 min on 16 vCPUs (Intel Xeon)."]}}